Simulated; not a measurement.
{"formula": "NiPtSbO6", "space_group": "P4_2nm", "property": "Bader charges", "method": {"name": "r²SCAN+U (U = 2.4 eV on Ni), with Bader's analysis of the density", "program": "our DFT code", "known_error": "In our tests on over 100 crystals, our DFT code's and VASP's mean charges of an element differed by 0.01 e in the median, and by about 0.3 e at most, in perchlorates, where our DFT code's match a calculation with all the electrons."}, "notes": ["A Bader charge is not an oxidation state: in a salt it's usually smaller, and in an alloy it also counts how the atoms share the space.", "Our own script averages the atoms' charges, and gives any maximum of the density on a bond between two like atoms of a non-metal or metalloid to those atoms.", "Electrons between the atoms, as in an electride, count as an atom's unless the density has a maximum there.", "The values leave out spin–orbit coupling.", "The remaining notes are on the crystal's structure and ground state.", "r²SCAN+U can choose the wrong magnetic order, or give one to a crystal that really has none."], "caution": "The crystal's structure or ground state is in some doubt; see the notes after the results.", "structure": {"cell": {"a": 4.59, "c": 9.316}, "sites": [["Ni", "2a", 0, 0, 0], ["Pt", "2a", 0, 0, 0.3346], ["Sb", "2a", 0, 0, 0.6686], ["O", "4c", 0.1913, 0.1913, 0.5005], ["O", "4c", 0.1936, 0.1936, 0.1694], ["O", "4c", 0.198, 0.198, 0.8333]], "relaxed_in": "r²SCAN+U (U = 2.4 eV on Ni)", "starting_structure": "a calculated one from the Alexandria database"}, "values": {"mean_charges_e": {"Ni": 1.45, "Pt": 1.87, "Sb": 3.04, "O": -1.06}, "mean_basin_volumes_Å3": {"Ni": 8.3, "Pt": 11.8, "Sb": 9.2, "O": 11.5}}, "ground_state": {"method": "r²SCAN+U", "program": "our DFT code", "energy_above_hull_meV_per_atom": 30, "magnetic_order": "ferromagnetic"}, "notes_on_the_results": {"notes": ["The remaining notes are on the crystal's structure and ground state.", "The crystal comes out as a metal with its U, which suits insulators: a U favours moments, and an order of charges or orbitals that would open a gap can be missed."]}, "run_times": {"this_property": ["Our DFT code, r²SCAN+U single point with Bader charges (18 atoms, 486 k-points, spin-polarised): 70 s on 16 vCPUs (AMD EPYC)."]}}